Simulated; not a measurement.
{"material": "amorphous SiO₂/largely crystalline HfO₂ with an oxide layer of 75% Pb and 25% Ce", "family": "dipole layers between amorphous silica and largely crystalline hafnia", "design": {"dopant": "Pb", "codopant": "Ce", "share": 25}, "added_cations_1e14_per_cm2": {"Ce": 1.81, "Pb": 5.44}, "method": "Learned potentials made this structure. NEP89 quenched the two films, and PET-MAD relaxed them, and then, with every mass set to 25 u, melted the middle of the stack at 5000 K, held it at 3200 K for 4.5 ps, cooled it to 1400 K in 9 ps and then to 100 K, and relaxed it. r²SCAN at 500 eV (PAW, Γ point, dipole correction) then relaxed it for up to 12 steps, towards 0.12 eV/Å. Atoms tagged 0 stayed where the potentials put them, and those tagged 2 moved as one body. The undoped stacks' and crystalline oxides' values were calculated beforehand in the DFT code, with the same PAW files. A threshold shift is the vacuum step of a blank, which is the same stack with a layer of HfO₂, less this stack's.", "check_against_measurements": "This method missed its check: for six elements, differences between mean shifts were 0.32 V off, where 0.25 was allowed and predicting no change gives 0.44. That supports a large change's direction, and not its size. The other quantities are unchecked. No measured shift was compared for Ce. No measured shift was compared for Pb.", "limits": "There is no silicon channel, gate metal or fixed charge, and the layer was put at the interface by hand. The potentials have no explicit long-range electrostatics. PET-MAD's energies favour large dipoles more than r²SCAN's do, so it probably exaggerates differences between layers. The slab's free faces can set its gap. The melt's height is fixed by an assumed volume for each oxide, which the added thickness mostly repeats.", "note": "This is one small glass. Its step scatters from glass to glass by 0.6 to 1.2 V, depending on the layer, so only the mean of many is a prediction. A state's shares are as the DFT code divides it among the atoms, and another division would give other shares.", "zero_of_the_shifts": "The blank only adds HfO₂ to HfO₂, which should shift nothing, yet its vacuum step lies 0.26 ± 0.05 V from that of the stack with no layer, for an unknown cause. So the zero of these shifts is unsure by about that much, and those from the blank were mostly more negative than the measured ones.", "threshold_shift_of_all_cells_V": {"mean": -0.707, "standard_error": 0.065, "cells": 122, "mean_from_the_stack_with_no_layer": -0.448}, "r2SCAN": {"vacuum_step_hafnia_less_silica_eV": -1.518, "slab_gap_eV": 1.019, "highest_filled_state_shares": {"O": 0.84, "Si": 0.05, "Hf": 0.0, "Pb": 0.11, "Ce": 0.0}, "lowest_empty_state_shares": {"O": 0.04, "Si": 0.0, "Hf": 0.0, "Pb": 0.0, "Ce": 0.96}, "threshold_shift_V": -0.159, "largest_force_left_eV_per_angstrom": 0.098, "dopants": {"Ce": {"effective_coordination_number": 5.18, "oxygen_bond_angstrom": 2.223, "share_of_its_oxygens_on_Si": 0.08, "share_of_its_oxygens_on_Hf": 0.92}, "Pb": {"effective_coordination_number": 4.19, "oxygen_bond_angstrom": 2.446, "share_of_its_oxygens_on_Si": 0.44, "share_of_its_oxygens_on_Hf": 0.7}}, "Si_O_Si_bridges": 43, "oxygens_on_one_Si": 10, "O_O_bonds": 0}, "structure_from_the_learned_potentials": {"cell_angstrom": [10.5, 10.5, 30.0], "elements": "O O O O Si O O Si Si Si O O Si O O O O Si Si O O O O O Si Si O Si O O O O O Si Si Si O Si Si Si Si O O O O O O Si O O O O O O O O O O Si Si Si O O Si O O Si O O O Si O O O Hf O O Hf O O O Hf O O Hf O Hf Hf O O O O Hf Hf Hf O O O Hf Hf O O O O O O O Hf Hf Hf Hf O O Hf Hf O O O O Hf O O Hf Hf O Hf O Hf O O O Hf O O O O O O Hf O O O O O O Pb Pb O Pb Pb O O Ce Ce O Pb O O Pb O O O", "tags": "010010111110011101101110100110101000000001110010011010100001000001101110212112121222212221121112211222222211111112221111121121121212121222221211111111111111111111", "positions_angstrom": [[6.782, 2.084, 7.641], [10.041, 0.303, 12.658], [2.41, 1.189, 8.438], [6.141, 0.869, 5.401], [8.976, 10.064, 11.558], [6.708, 7.78, 6.67], [4.808, 8.989, 10.556], [1.008, 1.043, 12.439], [0.239, 5.568, 9.934], [5.042, 10.481, 10.952], [1.026, 5.152, 13.516], [4.824, 8.987, 5.522], [7.979, 6.825, 7.088], [1.908, 7.597, 14.237], [4.591, 6.263, 9.955], [9.195, 8.672, 10.749], [10.348, 5.186, 8.323], [2.395, 0.5, 9.872], [8.474, 7.362, 10.054], [9.706, 1.882, 8.044], [1.187, 0.955, 10.828], [6.676, 3.631, 19.322], [9.259, 6.02, 10.465], [5.014, 4.557, 7.838], [4.57, 3.888, 11.723], [10.426, 5.354, 6.708], [1.465, 5.712, 6.256], [1.448, 4.13, 12.308], [2.155, 9.415, 9.472], [2.702, 5.34, 8.534], [1.275, 6.692, 10.377], [10.083, 3.88, 6.151], [3.095, 4.255, 12.355], [9.359, 0.531, 8.878], [7.016, 2.098, 6.028], [4.957, 0.007, 6.13], [5.346, 5.989, 5.58], [6.513, 0.741, 8.498], [1.21, 9.049, 8.162], [5.143, 7.518, 6.189], [9.977, 2.309, 6.497], [6.994, 7.174, 10.686], [1.983, 0.163, 13.356], [0.707, 4.266, 10.876], [9.336, 6.486, 6.212], [7.905, 10.429, 8.517], [3.661, 0.828, 10.763], [2.366, 6.455, 7.407], [0.948, 1.643, 6.162], [4.91, 7.261, 12.497], [6.106, 0.868, 10.067], [7.331, 5.355, 7.277], [5.231, 2.655, 12.473], [8.602, 1.874, 5.688], [4.19, 3.64, 10.15], [1.222, 7.476, 7.952], [6.362, 3.542, 5.628], [3.753, 7.246, 7.053], [2.174, 0.802, 6.842], [5.61, 6.546, 11.227], [5.979, 4.816, 6.558], [10.334, 9.829, 8.437], [5.356, 10.391, 7.727], [4.13, 4.898, 9.155], [1.809, 9.721, 6.814], [10.241, 9.36, 14.9], [1.246, 6.215, 14.774], [3.577, 0.885, 6.022], [9.115, 0.762, 10.461], [1.063, 2.618, 12.842], [5.561, 1.506, 13.541], [8.545, 7.534, 8.408], [7.66, 5.5, 22.772], [9.579, 1.714, 15.278], [2.408, 6.62, 23.069], [9.215, 6.94, 20.854], [5.388, 8.95, 19.907], [9.41, 1.368, 23.07], [1.351, 8.62, 16.919], [7.658, 8.027, 22.58], [3.924, 2.882, 17.113], [4.158, 4.036, 24.169], [4.15, 2.779, 22.586], [5.908, 7.992, 24.532], [2.408, 1.371, 23.07], [1.979, 3.957, 19.688], [5.91, 6.618, 23.064], [4.157, 9.285, 24.167], [2.411, 5.186, 24.599], [2.596, 8.812, 19.83], [0.77, 1.376, 18.874], [0.655, 8.026, 22.583], [7.354, 8.394, 20.357], [1.926, 5.127, 18.056], [1.835, 9.483, 15.017], [5.911, 5.184, 24.592], [0.656, 2.777, 22.588], [5.964, 6.743, 20.853], [8.648, 0.195, 14.429], [5.909, 1.369, 23.069], [9.409, 2.741, 24.54], [2.406, 7.993, 24.538], [5.908, 10.433, 24.595], [2.409, 10.435, 24.596], [4.158, 0.254, 22.776], [7.658, 2.776, 22.584], [5.85, 1.579, 20.925], [10.33, 1.84, 17.078], [7.725, 10.37, 17.846], [0.703, 2.588, 20.443], [4.045, 7.328, 20.139], [7.034, 1.433, 14.155], [7.87, 8.29, 18.431], [0.658, 9.282, 24.167], [7.659, 9.281, 24.165], [9.409, 10.431, 24.597], [3.325, 0.277, 18.388], [2.402, 6.553, 21.025], [0.54, 6.367, 18.709], [1.387, 9.986, 18.414], [9.528, 1.398, 21.038], [7.659, 0.252, 22.778], [7.834, 2.088, 20.211], [4.042, 0.816, 16.578], [9.408, 7.99, 24.535], [0.654, 7.53, 20.418], [9.435, 3.643, 20.07], [7.66, 4.035, 24.165], [7.6, 10.404, 19.895], [9.407, 5.184, 24.594], [0.036, 9.131, 19.607], [0.659, 4.033, 24.172], [2.446, 1.411, 20.981], [5.907, 2.744, 24.537], [3.697, 6.052, 18.68], [0.659, 0.25, 22.777], [0.66, 5.499, 22.778], [2.407, 2.743, 24.542], [9.41, 6.618, 23.065], [4.15, 8.029, 22.582], [7.783, 9.576, 15.899], [4.157, 5.502, 22.777], [1.736, 0.766, 16.357], [5.925, 0.811, 17.412], [10.281, 6.485, 15.454], [4.484, 3.916, 20.424], [6.205, 3.172, 17.066], [9.802, 10.265, 17.444], [5.666, 8.696, 14.006], [2.418, 3.242, 15.313], [4.542, 1.668, 14.774], [3.823, 9.612, 15.483], [4.191, 0.223, 20.289], [9.692, 8.149, 16.621], [7.863, 9.791, 12.68], [2.71, 7.975, 11.464], [0.788, 3.601, 17.139], [2.199, 5.546, 15.948], [8.545, 5.329, 19.146], [5.742, 5.003, 11.795], [8.432, 1.828, 18.154], [5.29, 0.13, 12.622]]}, "structure_after_r2SCAN": {"cell_angstrom": [10.5, 10.5, 30.0], "elements": "O O O O Si O O Si Si Si O O Si O O O O Si Si O O O O O Si Si O Si O O O O O Si Si Si O Si Si Si Si O O O O O O Si O O O O O O O O O O Si Si Si O O Si O O Si O O O Si O O O Hf O O Hf O O O Hf O O Hf O Hf Hf O O O O Hf Hf Hf O O O Hf Hf O O O O O O O Hf Hf Hf Hf O O Hf Hf O O O O Hf O O Hf Hf O Hf O Hf O O O Hf O O O O O O Hf O O O O O O Pb Pb O Pb Pb O O Ce Ce O Pb O O Pb O O O", "tags": "010010111110011101101110100110101000000001110010011010100001000001101110212112121222212221121112211222222211111112221111121121121212121222221211111111111111111111", "positions_angstrom": [[6.782, 2.084, 7.641], [10.046, 0.211, 12.629], [2.41, 1.189, 8.438], [6.141, 0.869, 5.401], [8.971, 10.018, 11.519], [6.708, 7.78, 6.67], [4.843, 8.947, 10.526], [1.006, 0.954, 12.404], [0.263, 5.526, 9.925], [5.051, 10.438, 10.93], [1.077, 5.052, 13.445], [4.824, 8.987, 5.522], [7.979, 6.825, 7.088], [1.966, 7.469, 14.2], [4.591, 6.243, 9.964], [9.216, 8.63, 10.726], [10.348, 5.186, 8.323], [2.407, 0.467, 9.855], [8.493, 7.319, 10.044], [9.706, 1.882, 8.044], [1.179, 0.89, 10.797], [6.714, 3.405, 19.262], [9.292, 5.989, 10.47], [5.014, 4.557, 7.838], [4.613, 3.802, 11.688], [10.426, 5.354, 6.708], [1.465, 5.712, 6.256], [1.48, 4.025, 12.251], [2.178, 9.389, 9.454], [2.702, 5.34, 8.534], [1.303, 6.642, 10.386], [10.083, 3.88, 6.151], [3.129, 4.107, 12.33], [9.359, 0.531, 8.878], [7.016, 2.098, 6.028], [4.957, 0.007, 6.13], [5.346, 5.989, 5.58], [6.513, 0.741, 8.498], [1.21, 9.049, 8.162], [5.143, 7.518, 6.189], [9.977, 2.309, 6.497], [7.02, 7.105, 10.684], [1.989, 0.062, 13.299], [0.753, 4.198, 10.818], [9.336, 6.486, 6.212], [7.905, 10.429, 8.517], [3.664, 0.785, 10.76], [2.366, 6.455, 7.407], [0.948, 1.643, 6.162], [4.918, 7.195, 12.487], [6.1, 0.86, 10.066], [7.331, 5.355, 7.277], [5.305, 2.582, 12.441], [8.602, 1.874, 5.688], [4.214, 3.608, 10.114], [1.222, 7.476, 7.952], [6.362, 3.542, 5.628], [3.753, 7.246, 7.053], [2.174, 0.802, 6.842], [5.631, 6.491, 11.221], [5.979, 4.816, 6.558], [10.334, 9.829, 8.437], [5.356, 10.391, 7.727], [4.13, 4.898, 9.155], [1.809, 9.721, 6.814], [10.261, 9.185, 14.808], [1.318, 6.075, 14.716], [3.577, 0.885, 6.022], [9.107, 0.746, 10.463], [1.059, 2.527, 12.801], [5.573, 1.417, 13.516], [8.545, 7.534, 8.408], [7.704, 5.246, 22.672], [9.62, 1.544, 15.206], [2.453, 6.365, 22.968], [9.256, 6.692, 20.738], [5.44, 8.709, 19.818], [9.455, 1.114, 22.969], [1.387, 8.466, 16.838], [7.702, 7.772, 22.479], [3.956, 2.72, 17.09], [4.203, 3.782, 24.068], [4.194, 2.525, 22.485], [5.953, 7.738, 24.431], [2.452, 1.116, 22.97], [1.997, 3.745, 19.589], [5.955, 6.364, 22.963], [4.202, 9.031, 24.066], [2.456, 4.931, 24.498], [2.656, 8.582, 19.744], [0.801, 1.191, 18.783], [0.7, 7.772, 22.482], [7.414, 8.151, 20.259], [1.98, 4.921, 17.958], [1.853, 9.364, 14.956], [5.956, 4.93, 24.492], [0.701, 2.522, 22.487], [6.018, 6.504, 20.75], [8.657, 0.052, 14.379], [5.954, 1.114, 22.968], [9.454, 2.487, 24.44], [2.45, 7.738, 24.438], [5.953, 10.178, 24.495], [2.454, 10.18, 24.496], [4.202, -0.001, 22.676], [7.702, 2.522, 22.484], [5.874, 1.31, 20.826], [10.362, 1.674, 17.002], [7.767, 10.164, 17.78], [0.731, 2.382, 20.356], [4.1, 7.075, 20.047], [7.025, 1.293, 14.182], [7.921, 8.067, 18.336], [0.703, 9.027, 24.067], [7.704, 9.026, 24.065], [9.454, 10.177, 24.496], [3.356, 0.068, 18.318], [2.449, 6.317, 20.925], [0.605, 6.176, 18.599], [1.404, 9.792, 18.364], [9.568, 1.158, 20.937], [7.704, -0.003, 22.678], [7.866, 1.861, 20.146], [4.072, 0.679, 16.545], [9.452, 7.735, 24.434], [0.697, 7.301, 20.322], [9.465, 3.438, 20.017], [7.705, 3.78, 24.064], [7.63, 10.166, 19.814], [9.452, 4.929, 24.494], [0.088, 8.94, 19.586], [0.704, 3.779, 24.071], [2.479, 1.157, 20.876], [5.952, 2.49, 24.436], [3.762, 5.81, 18.586], [0.704, -0.004, 22.677], [0.705, 5.244, 22.678], [2.452, 2.489, 24.441], [9.455, 6.363, 22.965], [4.195, 7.774, 22.482], [7.834, 9.387, 15.841], [4.202, 5.248, 22.677], [1.75, 0.619, 16.281], [5.964, 0.618, 17.322], [10.35, 6.294, 15.402], [4.485, 3.609, 20.281], [6.277, 2.98, 16.993], [9.84, 10.069, 17.388], [5.673, 8.616, 13.994], [2.455, 3.068, 15.215], [4.527, 1.585, 14.729], [3.85, 9.502, 15.405], [4.211, -0.062, 20.226], [9.725, 7.968, 16.516], [7.845, 9.736, 12.625], [2.735, 7.938, 11.455], [0.808, 3.43, 17.051], [2.279, 5.378, 15.862], [8.61, 5.095, 19.0], [5.759, 4.942, 11.773], [8.464, 1.623, 18.076], [5.287, 0.06, 12.596]]}, "run_times": ["melt and quench of 2 cells with the learned potential PET-MAD, 64 runs (162 atoms): 2,190 to 7,304 s each on 4 vCPUs (AMD EPYC, Intel Xeon).", "r²SCAN relaxation, 128 runs (162 atoms): 320 to 14,587 s each on 16 vCPUs (AMD EPYC, Intel Xeon).", "HSE06 single point, 3 runs (162 atoms): 591 to 923 s each on 16 vCPUs (AMD EPYC)."]}